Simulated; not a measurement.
{"property": "formation energy and charge levels of a defect in a 2D semiconductor or insulator", "host": "monolayer MoTe₂ (2H)", "formula": "MoTe2", "defect": "an adatom of Bi", "symbol": "Bi_ad", "series": ["Adatoms on monolayer MoTe₂, with what is put in changing", "Monolayers with Bi as an adatom, with the host changing"], "method": "Plane-wave PAW DFT in our DFT code, on a free-standing monolayer that repeats only in its plane, with no symmetry and no vibrations. r²SCAN+rVV10 made 101 rough relaxations in a cell of 36 sites at one k-point, from different sites, remade bonds, random moves and net spins, and from the lowest neutral shapes among 120 relaxations in the learned potential PET-MAD and in another. r²SCAN+rVV10 relaxed the lowest few at each charge in the main cell of 108 sites at Γ, and HSE06, which has no dispersion here, relaxed the lowest few of those, and each charge's shape at the next. r²SCAN+rVV10 also tried HSE06's lowest. rev-vdW-DF2 relaxed only r²SCAN+rVV10's lowest, or failing that HSE06's. Each of these three functionals has its own lattice, which is held. Forces were brought under 0.025 eV/Å. The charges from −2 to +2 were tried. The screened hybrid is a single point on HSE06's structure. It is r²SCAN with a share of exact exchange that follows the sheet's calculated screening, from 5% at short range to 100% at long range. Spin–orbit coupling is only in the values that name it, which are single points with any moment along the normal. Each listed charge's lowest state in the main cell was tested by our DFT code's search for lower electronic states. A charged cell is corrected to a lone defect by our own form of the dielectric-slab correction (after Komsa and others, Phys. Rev. X 4, 031044), with r²SCAN+rVV10's static polarisabilities and the far atoms' potentials.", "lab_check_and_known_error": "This kind missed its lab check for levels, sites and ionisation energies, and passed it for the type of doping. The levels were measured by tunnelling in Mo and W dichalcogenides on substrates, while these sheets are free, and are themselves uncertain by 0.1 to 0.35 eV. With spin–orbit shifts added, HSE06's one-electron levels missed 21 measured depths by 0.30 eV on average (14% of the gap, against a mark of 10%), mostly by being shallower, and ordered 87% of clearly different pairs rightly. Its charge transition levels missed 12 by 0.29 eV (15%), the screened hybrid's by 0.27 (14%), and both ordered only 55% rightly. HSE06 had the measured type of doping in 24 of 26 cases, and the site, shape or spin in 10 of 14, some of them measured on thicker crystals, and two hosts' ionisation energies missed by 3% on average. Before doubtful measurements were set aside those were 25 of 29, 10 of 15 and, for three hosts, 6%. No formation energy was checked against a measurement. In r²SCAN+rVV10, and mostly in Mo and W dichalcogenides, a cell about twice as large moved formation energies and levels by 0.02 eV on average (under 1% of the mean energy or gap), though a shallow carrier's can move by 0.2. In that functional VASP repeated 49 formation energies to 0.02 eV on average (0.7% of their mean size), and 99 levels to under 0.01 eV (0.3% of the gap). In 59 cases from across this kind, a search with three times the starts found an HSE06 state that was over 0.1 eV lower (4% of a typical gap) at 10 of 195 charges, by up to 0.85 eV, though at none in a Mo or W dichalcogenide.", "definitions": "A defect counts as named while its guests stay near their sites and no other atom leaves its own by most of a bond. Other defects of the same atoms, such as swaps, weren't searched in full. Charge transition levels are thermodynamic, between the lowest shapes and spins found at each charge, and include the weakly screened energy of charging a sheet in vacuum. Of the band gaps, only the screened hybrid's and G₀W₀'s have that energy too, so a level just beyond another method's edge (a negative depth) can be inside a free sheet's gap. The screened hybrid's depths can be a few tenths of an eV too large, as its gap is mostly wider than G₀W₀'s and lacks spin–orbit coupling. A substrate or a dielectric would narrow the gap, and make donors and acceptors shallower. A carrier spreads over the cell if its mean weight on the outer half of the atoms is over 60% of that on all. A charge that is only such a carrier isn't counted, and a method that doesn't hold a charge has no value for its levels. A defect that is positive at mid-gap acts as a donor, and one that is negative as an acceptor, while a neutral one may still be a deep trap. There two charges are given where a level lies within 0.1 eV, and a neutral defect's spread carrier counts as given up. The screening length is 2π times the in-plane polarisability. One-electron levels are Kohn–Sham eigenvalues above that method's valence band, aligned by the far atoms with no charge correction. They're among the ten bands on either side of the last filled one, less those that spread over the cell. Without spin or spin–orbit coupling each holds two electrons. HSE06's solid reservoirs have r²SCAN+rVV10's cells, which are scaled to its own minimum unless they hold layers, chains or molecules. In a limit that is rich in one of the host's elements, the monolayer sets the other's, and no further compound is considered. A method in which the monolayer is unstable against its elements has no such limits. Heights count from the bent sheet, and nearest atoms are in Å from the defect's middle, with z along the normal. Moments are Hirshfeld's. A small v is a vacancy.", "notes": ["Bi_ad(+1) ended with other moments in r²SCAN+rVV10 with spin–orbit coupling than it started with.", "Bi_ad(0) has its shortest bond at 3.59 Å in r²SCAN+rVV10, which has dispersion, against HSE06's 3.76.", "At the charge +2, HSE06 didn't hold a further hole at the defect.", "At the charge -2, r²SCAN+rVV10 didn't hold a further electron at the defect.", "In the screened hybrid the charge -1 isn't listed as stable, since it's the lowest only at Fermi levels where the perfect sheet itself traps carriers, or within 0.05 eV of those."], "host_values": {"lattice_constants_Å": {"HSE06": [3.512], "r²SCAN+rVV10": [3.54], "rev-vdW-DF2": [3.538]}, "bonds_in_HSE06_Å": {"Mo–Te": [2.7]}, "band_gap_eV": {"HSE06": 1.57, "screened hybrid": 1.9, "r²SCAN+rVV10": 1.17, "rev-vdW-DF2": 1.11, "r²SCAN+rVV10 with spin–orbit coupling": 1.04, "G₀W₀ from r²SCAN, on HSE06's structure": 1.67}, "valence_band_from_the_vacuum_eV": {"HSE06": -5.22, "screened hybrid": -5.4, "r²SCAN+rVV10": -5.08, "rev-vdW-DF2": -5.08, "r²SCAN+rVV10 with spin–orbit coupling": -4.95}, "static_screening_length_in_r²SCAN+rVV10_Å": 67.6, "carriers_trapped_by_the_perfect_sheet": {"about": "In the same cells and methods, the sheet with no defect was searched for a pair of holes or of electrons that traps itself, from joined atoms and broken bonds, and in HSE06 for a single carrier, from a few distortions. A positive depth means that they are lower trapped than in the band, and a negative one that the state is metastable. No barrier to trapping was calculated, and none of this was checked against a measurement.", "states": [{"carriers": "an electron", "structure_in_HSE06": "No bond is made or broken. The largest moment is 0.78 μB, on Mo.", "transition": "(0/-1)", "below_the_conduction_band_eV": {"HSE06": -0.06, "screened hybrid": 0.02}}, {"carriers": "two electrons", "structure_in_HSE06": "No bond is made or broken. The largest moment is 0.80 μB, on Mo.", "transition": "(0/-2)", "below_the_conduction_band_eV": {"HSE06": -0.33, "screened hybrid": -0.24}}]}, "formation_energy_eV_per_formula_unit": {"HSE06": -1.0, "r²SCAN+rVV10": -0.66, "rev-vdW-DF2": -0.53}}, "formation_energy_when_neutral_eV": {"from solid Bi (R-3m)": {"HSE06": 2.19, "r²SCAN+rVV10": 2.17, "rev-vdW-DF2": 2.32}}, "energy_released_as_the_free_neutral_atom_joins_the_sheet_eV": {"HSE06": 0.11, "r²SCAN+rVV10": 0.37, "rev-vdW-DF2": 0.46}, "charge_with_the_Fermi_level_at_mid_gap": {"HSE06": "0", "screened hybrid": "0", "r²SCAN+rVV10": "0", "rev-vdW-DF2": "0"}, "charges_stable_within_the_gap": {"HSE06": [1, 0], "screened hybrid": [1, 0]}, "charge_transition_levels": [{"transition": "(+1/0)", "from_the_vacuum_eV": {"HSE06": -4.84, "screened hybrid": -4.89, "r²SCAN+rVV10": -4.87, "rev-vdW-DF2": -4.87, "r²SCAN+rVV10 with spin–orbit coupling": -4.87}, "above_the_valence_band_eV": {"HSE06": 0.37, "screened hybrid": 0.51, "r²SCAN+rVV10": 0.21, "rev-vdW-DF2": 0.21, "r²SCAN+rVV10 with spin–orbit coupling": 0.07}, "below_the_conduction_band_eV": {"HSE06": 1.2, "screened hybrid": 1.39, "r²SCAN+rVV10": 0.97, "rev-vdW-DF2": 0.89, "r²SCAN+rVV10 with spin–orbit coupling": 0.96}}, {"transition": "(0/-1)", "from_the_vacuum_eV": {"HSE06": -3.57, "screened hybrid": -3.55, "r²SCAN+rVV10": -3.67, "rev-vdW-DF2": -4.09, "r²SCAN+rVV10 with spin–orbit coupling": -3.64}, "above_the_valence_band_eV": {"HSE06": 1.65, "screened hybrid": 1.85, "r²SCAN+rVV10": 1.4, "rev-vdW-DF2": 0.99, "r²SCAN+rVV10 with spin–orbit coupling": 1.31}, "below_the_conduction_band_eV": {"HSE06": -0.08, "screened hybrid": 0.05, "r²SCAN+rVV10": -0.23, "rev-vdW-DF2": 0.12, "r²SCAN+rVV10 with spin–orbit coupling": -0.27}, "notes_on_the_results": {"caution": ["In HSE06 and the screened hybrid the perfect sheet's own level for trapped electrons is deeper than this one or within 0.2 eV of it, so in this step the defect holds them little better, if at all."]}}], "agreement_of_the_methods": "HSE06, r²SCAN+rVV10 and rev-vdW-DF2 agree on the sign of the formation energy from the elements, and span 0.15 eV, or 6% of the largest. HSE06, screened hybrid, r²SCAN+rVV10 and rev-vdW-DF2 agree on its charge at mid-gap. From the vacuum, the 4 functionals' (+1/0) levels span 0.05 eV, or 3% of HSE06's gap. From the vacuum, the 4 functionals' (0/-1) levels span 0.54 eV, or 34% of HSE06's gap.", "states": [{"charge": 1, "method": "HSE06", "net_spin_μB": 2, "structure": "One Bi lies 2.71 Å beyond the sheet's outer plane of atoms, in line with a site of Te along the normal, with 1 Te at 2.87 Å.", "largest_moments_μB": ["Bi 1.75", "Mo 0.05", "Mo 0.05", "Mo 0.05"], "Bader_charges_e": ["Bi +0.41"], "one_electron_levels_in_the_gap_eV": {"HSE06": ["1.35: up, empty, 35% on Bi, 34% on Mo, 31% on Te", "0.86 (×2): down, empty, 68% on Bi, 16% on Mo, 16% on Te"], "r²SCAN+rVV10 with spin–orbit coupling": ["0.19 (×2): empty"]}, "charge_correction_eV": 0.78, "nearest_atoms": ["Bi 0.00 0.00 4.50", "Te -0.01 0.00 1.63", "Te 3.53 0.00 1.81", "Te 1.76 3.07 1.81", "Te 1.76 -3.07 1.81", "Te -1.78 3.07 1.81", "Te -1.78 -3.07 1.81", "Te -3.55 0.00 1.81"]}, {"charge": 0, "method": "HSE06", "net_spin_μB": 3, "structure": "One Bi lies 3.17 Å beyond the sheet's outer plane of atoms, in a hollow, with 3 Te at 3.77 Å.", "largest_moments_μB": ["Bi 2.56", "Mo 0.14", "Mo 0.14", "Mo 0.14", "Te 0.06", "Te 0.06", "Te 0.06"], "Bader_charges_e": ["Bi +0.06"], "one_electron_levels_in_the_gap_eV": {"HSE06": ["0.10: up, filled, 38% on Bi, 37% on Mo, 25% on Te"], "r²SCAN+rVV10 with spin–orbit coupling": ["0.40: filled"]}, "nearest_atoms": ["Bi 0.00 0.00 4.97", "Te 1.76 1.02 1.80", "Te -0.01 -2.04 1.80", "Te -1.77 1.02 1.80", "Te 3.51 -2.03 1.80", "Te -0.01 4.06 1.80", "Te -3.53 -2.03 1.80"], "next_states_found": [{"higher_by_eV": {"HSE06": 0.11}, "net_spin_μB": 1, "structure": "One Bi lies 2.69 Å beyond the sheet's outer plane of atoms, in line with a site of Te along the normal, with 1 Te at 2.79 Å."}]}, {"charge": -1, "method": "HSE06", "net_spin_μB": 0, "structure": "One Bi lies 2.63 Å beyond the sheet's outer plane of atoms, in line with a site of Te along the normal, with 1 Te at 2.71 Å.", "Bader_charges_e": ["Bi -0.21"], "one_electron_levels_in_the_gap_eV": {"HSE06": ["0.95 (×2): filled, 60% on Bi, 21% on Mo, 19% on Te"], "r²SCAN+rVV10 with spin–orbit coupling": ["0.11 (×2): filled", "0.96 (×2): filled"]}, "charge_correction_eV": 0.74, "nearest_atoms": ["Bi 0.00 0.00 4.40", "Te -0.01 0.00 1.69", "Te 3.48 0.01 1.80", "Te 1.73 -3.03 1.80", "Te 1.74 3.03 1.79", "Te -1.75 -3.03 1.80", "Te -1.77 3.03 1.79", "Te -3.51 0.01 1.79"], "next_states_found": [{"higher_by_eV": {"HSE06": 0.11}, "net_spin_μB": 2, "structure": "One Bi lies 2.79 Å beyond the sheet's outer plane of atoms, in a hollow, with 3 Te at 3.42 Å."}]}], "lowest_neutral_shapes_of_the_search": [{"method": "r²SCAN+rVV10, roughly, in the small cell", "above_the_lowest_eV": 0.0, "net_spin_μB": 3, "structure": "One Bi lies 3.00 Å beyond the sheet's outer plane of atoms, in a hollow, with 3 Te at 3.60, 3.64 and 3.66 Å."}, {"method": "r²SCAN+rVV10, roughly, in the small cell", "above_the_lowest_eV": 0.13, "net_spin_μB": 1, "structure": "One Bi lies 2.68 Å beyond the sheet's outer plane of atoms, in line with a site of Te along the normal, with 1 Te at 2.79 Å."}], "run_times": ["r²SCAN+rVV10 single point in our DFT code (36 atoms): 14 s on 4 vCPUs (AMD EPYC).", "r²SCAN+rVV10 rough relaxations of the search, up to eight in turn, in our DFT code, 19 runs (37 atoms): 79 to 7,499 s each on 4 vCPUs (AMD EPYC, Intel Xeon).", "relaxations with a learned potential, and not DFT (37 atoms): 7 s on one shared H100.", "relaxations with the learned potential PET-MAD, and not DFT (37 atoms): 109 s on 16 vCPUs (AMD EPYC).", "r²SCAN+rVV10 single point in our DFT code, 5 runs (108 to 109 atoms): 43 to 144 s each on 16 vCPUs (AMD EPYC).", "r²SCAN+rVV10 relaxation in our DFT code, 12 runs (109 atoms): 133 to 1,161 s each on 16 vCPUs (AMD EPYC, Intel Xeon).", "HSE06 single point in our DFT code (108 atoms): 14 s on one H100.", "HSE06 relaxation in our DFT code, 5 runs (109 atoms): 21 to 41 s each on one H100.", "HSE06 relaxation in our DFT code, 6 runs (109 atoms): 18 to 36 s each on one H200.", "HSE06 search for a lower electronic state in our DFT code, 3 runs (109 atoms): 41 to 235 s each on one H200.", "r²SCAN+rVV10 search for a lower electronic state in our DFT code, 4 runs (109 atoms): 352 to 1,044 s each on 16 vCPUs (AMD EPYC, Intel Xeon).", "screened hybrid single point in our DFT code (108 atoms): 31 s on one H200.", "screened hybrid single point with a search for a lower electronic state in our DFT code, 2 runs (109 atoms): 127 s each on one H100.", "rev-vdW-DF2 single point in our DFT code (108 atoms): 26 s on 16 vCPUs (AMD EPYC).", "rev-vdW-DF2 relaxation with a search for a lower electronic state in our DFT code, 3 runs (109 atoms): 97 to 294 s each on 16 vCPUs (AMD EPYC, Intel Xeon).", "r²SCAN+rVV10 spin–orbit single point in our DFT code (108 atoms): 15 s on one H200.", "r²SCAN+rVV10 spin–orbit single point with a search for a lower electronic state in our DFT code (109 atoms): 102 s on one H100.", "r²SCAN+rVV10 spin–orbit single point with a search for a lower electronic state in our DFT code, 2 runs (109 atoms): 28 to 43 s each on one H200.", "screened hybrid single point with a search for a lower electronic state in our DFT code (109 atoms): 60 s on one H200."]}